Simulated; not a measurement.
{"formula": "Rb2Pb3O6", "space_group": "C2/m", "property": "band gap", "method": {"name": "HSE06, without phonons or spin–orbit coupling, but for the values that name the coupling", "program": "dft", "known_error": "In our tests on 150 semiconductors to which it gave 1 to 4 eV, HSE06 missed the measured gap by 0.3 eV on average, and was up to about 1 eV too narrow in ionic ones."}, "notes": ["HSE06's band edges were sought on its k-mesh, at points where the ground state's bands lie at or near their edges, and where its own levels pointed to a narrower gap. So a place that symmetry doesn't fix is usually taken from those bands, and is only rough.", "The change that spin–orbit coupling makes to the gap is from HSE06 made self-consistent with it.", "Coordinates of k are in the reciprocal axes of the conventional cell."], "values": {"band_gap_eV": 1.98, "gap_type": "indirect", "valence_top_at": "zone-boundary point k = (0.5, 0.5, 0)", "conduction_bottom_at": "Γ", "least_direct_gap_eV": 2.26, "least_direct_gap_at": "near k = (0, 0.5, 0)", "band_gap_with_spin_orbit_eV": 1.98, "least_direct_gap_with_spin_orbit_eV": 2.27}, "structure": {"cell": {"a": 5.974, "b": 10.471, "c": 6.899, "beta": 105.36}, "sites": [["Rb", "4g", 0, 0.1619, 0], ["Pb", "2c", 0, 0, 0.5], ["Pb", "4h", 0, 0.3351, 0.5], ["O", "4i", 0.3152, 0, 0.3227], ["O", "8j", 0.2349, 0.1882, 0.6767]], "relaxed_in": "r²SCAN", "starting_structure": "a calculated one from the Alexandria database"}, "ground_state": {"method": "r²SCAN", "program": "dft", "energy_above_hull_meV_per_atom": 56, "band_gap_eV": 1.34, "band_gap_with_spin_orbit_eV": 1.35, "magnetic_order": "none"}, "run_times": {"this_property": ["HSE06 single point with band energies, 2 runs (11 atoms): 13 s (3×3×3 k-mesh, bands at 3 k-points) and 29 s (80 k-points, bands at 5 k-points) on 16 vCPUs.", "HSE06+SOC single point with band energies (11 atoms, 3×3×3 k-mesh, bands at 3 k-points): 87 s on 16 vCPUs (Intel Xeon).", "Together these used 34 vCPU-minutes."]}}